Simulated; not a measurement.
{"formula": "Sr3TeO6", "space_group": "P2_1/c", "property": "orbital make-up of the electronic states", "method": {"name": "r²SCAN, with Löwdin's projections of the states", "program": "our DFT code", "known_error": "In our tests on 61 crystals, our DFT code and VASP agreed within 0.05 eV on a centre and 1 point on a share nine times in ten, but another choice of orbitals often changes a share by 10 to 60% of itself, and typically moves a centre by 0.1 eV, or by 0.3 for an early metal's d and 0.7 for a metal's p."}, "notes": ["Our DFT code projects the states on free atoms' orbitals, made orthogonal by Löwdin's method, and our own script averages over energy, so counts and shares are approximate.", "A shell's centre is the mean energy of the middle 80% of its filled states, over all its element's atoms, and its marks are the means around their 10% and 90% points. Its count includes its share of the bonds, so a formally empty shell has one too.", "What a shell has below the lowest energy that is counted, as in the 2s bands of N, O and F, is left out, so its count can be short.", "Energies are from the valence-band top, and states are counted down to −12 eV, or −17 for Te 5s. A shell may have gaps between its marks, so its centre is a mean and needn't be a level. Weight in a distant band can pull a mark far out, and the centre too.", "The shares of the highest filled and the lowest empty state are means over any states that are degenerate with them. Those within 0.3 eV can differ, since a flatter band nearby can outweigh that state.", "The empty d shell of Sr is projected on for the shares, and not for the counts.", "The d shell of Sr is wide enough to take in part of the neighbours' states, so its weight in the filled states can be too high.", "These states are calculated without spin–orbit coupling, which would split Te 5p.", "The remaining notes are on the crystal's structure and ground state.", "The gap in r²SCAN is typically 20 to 30% too narrow, by our tests."], "caution": "Some of these results are doubtful; see the notes after them.", "values": {"filled_shells": {"Te 5s": {"electrons_per_atom": 0.7, "centre_eV": -8.47, "lower_mark_eV": -10.4, "upper_mark_eV": -8.3}, "Te 5p": {"electrons_per_atom": 1.2, "centre_eV": -4.56, "lower_mark_eV": -4.8, "upper_mark_eV": -4.4}, "O 2p": {"electrons_per_atom": 5.2, "centre_eV": -1.65, "lower_mark_eV": -4.4, "upper_mark_eV": -0.3}}, "shares_within_0.3_eV_of_the_valence_band_top_percent": {"O 2p": 95, "Sr 4d": 3, "the rest": 2}, "shares_within_0.3_eV_of_the_conduction_band_bottom_percent": {"O 2p": 29, "Te 5s": 18, "Sr 4d": 1, "the rest": 51}, "shares_of_the_highest_filled_state_percent": {"O 2p": 97, "Sr 4d": 1, "the rest": 2}, "shares_of_the_lowest_empty_state_percent": {"O 2p": 24, "Te 5s": 16, "the rest": 59}}, "structure": {"cell": {"a": 5.866, "b": 6.054, "c": 10.222, "beta": 124.85}, "sites": [["Sr", "2a", 0, 0, 0], ["Sr", "4e", 0.2605, 0.047, 0.7476], ["Te", "2d", 0.5, 0, 0.5], ["O", "4e", 0.185, 0.0423, 0.2816], ["O", "4e", 0.2768, 0.6779, 0.0433], ["O", "4e", 0.3895, 0.2374, 0.0602]], "relaxed_in": "r²SCAN", "starting_structure": "a calculated one from the Materials Project"}, "ground_state": {"method": "r²SCAN", "program": "our DFT code", "energy_above_hull_meV_per_atom": 6, "magnetic_order": "none"}, "notes_on_the_results": {"notes": ["The rest of the states lies in shells that aren't named, such as most elements' outer s, or in no orbital, as between the atoms. At the conduction-band bottom it is so large that the named shells are a poor description. Most metals' empty p shells aren't projected on, so their neighbours' counts and shares take in part of that weight.", "The remaining notes are on the crystal's structure and ground state.", "The crystal lies 6 meV per atom above another structure of this formula, a measured one (COD 8104520) in space group P-1."]}, "run_times": {"this_property": ["Our DFT code, r²SCAN single point with density of states, 2 runs (20 atoms, 60 k-points, 630-point k-mesh for the density of states): 37 to 39 s each on 16 vCPUs (AMD EPYC).", "Of these, the runs added for the analysis of the shells (methods run: r²SCAN) used 10 vCPU-minutes.", "Of these, the runs added for the analysis of the band edges (methods run: r²SCAN) used 9.9 vCPU-minutes.", "A calculation may also rest on runs that weren't added for it."]}}